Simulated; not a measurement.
{"formula": "MgVSi2O6", "space_group": "C2/c", "property": "altermagnetism and spin splitting", "method": {"name": "r²SCAN+U (U = 1 eV on V)", "program": "dft", "known_error": "Its classing of a given order agreed with a second analysis for all 137 antiferromagnets in our tests, so it is as sure as the calculated order and structure."}, "notes": ["The remaining notes are on the crystal's structure and ground state.", "In our tests on oxides, the gap in r²SCAN with a U missed measured ones by 0.5 eV on average, and was about as often too wide as too narrow.", "r²SCAN+U can choose the wrong magnetic order, or give one to a crystal that really has none."], "structure": {"cell": {"a": 10.124, "b": 8.864, "c": 5.326, "beta": 111.87}, "sites": [["Mg", "4e", 0, 0.237, 0.25], ["V", "4e", 0, 0.5902, 0.25], ["Si", "8f", 0.2056, 0.0898, 0.697], ["O", "8f", 0.1184, 0.2431, 0.6509], ["O", "8f", 0.1226, 0.4018, 0.1743], ["O", "8f", 0.1524, 0.0297, 0.3779]], "relaxed_in": "r²SCAN+U (U = 1 eV on V)", "starting_structure": "a calculated one from the Alexandria database"}, "values": {"is_altermagnet": false, "largest_spin_moment_within_a_sphere_μB": 2.22}, "ground_state": {"method": "r²SCAN+U", "program": "dft", "energy_above_hull_meV_per_atom": 21, "magnetic_order": "antiferromagnetic"}, "notes_on_the_results": {"notes": ["In the calculated order, spins are opposed in all of the V–V pairs at 3.11 Å. The real crystal's pattern can be another.", "It isn't an altermagnet, since an inversion takes one spin's atoms to the other's, which makes the two spins' bands the same at every k-point. None of the orders that were searched is one."]}}